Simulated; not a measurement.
{"formula": "GdAlO3", "space_group": "R-3c", "property": "lattice thermal conductivity", "of": {"temperature_K": 600}, "method": {"name": "the phonons' Boltzmann equation with three-phonon, four-phonon and isotope scattering but none by spins, and wave-like tunnelling between branches, on forces from r²SCAN", "program": "The DFT code, phono3py 4.13 and FourPhonon 1.3, with our own scripts for the force constants", "known_error": "In our test of r²SCAN near 300 K on 7 crystals with such strongly damped phonons, it was typically a factor of 1.4 from the measured value, and mostly too low. None of those was a metal or a magnet, or held hydrogen."}, "notes": ["The crystal is taken as perfectly ordered, and any mixing of its elements on one kind of site, as in a solid solution, would usually lower the conductivity, and greatly if their masses differ widely.", "The conductivity is a mean over directions, for the perfect lattice as it is at 0 K, whether or not that survives to this temperature.", "The force constants were fitted to the forces in 96 randomly displaced supercells, with Born charges found by perturbation theory with PBEsol, on the crystal as relaxed in that.", "The forces are those of the antiferromagnetic state that was calculated, at 0 K. Heat that the spins carry is left out, and so is their scattering of phonons. That scattering would lower the lattice's part, above all where the spins are disordered. In our test at 300 K, MnF₂, MnO and MnTe, and NiO and Fe₂O₃ with a U, came out at 0.7 to 1.4 times their measured conductivities, but Cr₂O₃ at 3.4 times.", "The strongest bonds set the cubic forces' share, which says little of a loosely held atom.", "The carriers' medians are weighted by the heat that each mode carries, and that of the free path needn't be the product of the other two. These medians follow whichever modes still carry the heat, so more scattering can raise them.", "Branches are counted from the lowest at each wavevector.", "The phonons' mesh has 1,215 wavevectors, and a listed mode's share of the heat is that of all its equivalent wavevectors together. The modes nearest Γ also stand for the longer waves that the mesh misses, so their shares, and those of the lowest frequencies, depend on the mesh. The four-phonon rates are sampled at random, so the lifetime and share of a mode that is scattered mostly that way can be far off.", "Tunnelling between branches is in the conductivity, and is left out of the shares of the heat and of the medians.", "The grains' walls are taken to scatter every phonon. The values by axis within one grain have the bulk crystal's tunnelling.", "The heat capacity and the diffusivity too are the vibrations' alone.", "Wavevectors q are in the reciprocal axes of the conventional cell.", "The remaining notes are on the crystal's structure and ground state.", "The gap in r²SCAN is typically 20 to 30% too narrow, by our tests.", "r²SCAN can choose the wrong magnetic order, or give one to a crystal that really has none."], "caution": "Some of these results are doubtful; see the notes after them.", "values": {"conductivity_W_per_m_K": 3.5, "conductivity_by_axis_W_per_m_K": {"a": 3.2, "b": 3.2, "c": 4.1}, "isotopically_pure_conductivity_W_per_m_K": 3.5, "conductivity_in_100_nm_grains_W_per_m_K": 3.2, "conductivity_by_axis_within_one_100_nm_grain_W_per_m_K": {"a": 2.9, "b": 2.9, "c": 3.8}, "frequency_below_which_heat_is_carried_in_100_nm_grains_cm-1": {"50%": 291, "90%": 587}, "percent_of_heat_by_the_lowest_three_branches_in_100_nm_grains": 27, "lattice_thermal_diffusivity_mm2_per_s": 0.95, "isochoric_heat_capacity_MJ_per_m3_K": 3.69, "heat_carriers": {"median_free_path_nm": 1.3, "median_speed_km_per_s": 3.3, "median_lifetime_ps": 0.41, "percent_of_heat_capacity_that_carries_half_the_heat": 6.7}, "frequency_below_which_heat_is_carried_cm-1": {"50%": 235, "90%": 578}, "percent_of_heat_by_frequency_cm-1": {"0 to 100": 40, "100 to 200": 7, "200 to 300": 9, "300 to 400": 16, "400 to 500": 12, "500 to 600": 9, "600 to 700": 6, "over 700": 1}, "percent_of_heat_by_branch": {"1": 9, "2": 21, "3": 4, "4": 7, "5": 2, "6": 2, "7 to 30": 55}, "modes_that_carry_the_most_heat": [{"branch": 2, "at": "q = (1/9, 0, 0)", "equivalent_wavevectors": 6, "frequency_cm-1": 33, "speed_km_per_s": 3.9, "lifetime_ps": 26, "percent_of_heat": 6.0}, {"branch": 2, "at": "q = (0, 1/9, 1/5)", "equivalent_wavevectors": 6, "frequency_cm-1": 41, "speed_km_per_s": 4.0, "lifetime_ps": 16, "percent_of_heat": 3.1}, {"branch": 4, "at": "q = (1/9, 0, 0)", "equivalent_wavevectors": 6, "frequency_cm-1": 57, "speed_km_per_s": 6.5, "lifetime_ps": 4.8, "percent_of_heat": 3.0}, {"branch": 4, "at": "q = (0, 1/9, 1/5)", "equivalent_wavevectors": 6, "frequency_cm-1": 64, "speed_km_per_s": 6.1, "lifetime_ps": 4.9, "percent_of_heat": 2.2}, {"branch": 2, "at": "q = (1/9, 0, 1/5)", "equivalent_wavevectors": 6, "frequency_cm-1": 38, "speed_km_per_s": 3.6, "lifetime_ps": 11, "percent_of_heat": 1.7}, {"branch": 1, "at": "q = (1/9, 0, 0)", "equivalent_wavevectors": 6, "frequency_cm-1": 31, "speed_km_per_s": 3.6, "lifetime_ps": 7.5, "percent_of_heat": 1.5}, {"branch": 1, "at": "q = (1/9, 0, 1/5)", "equivalent_wavevectors": 6, "frequency_cm-1": 36, "speed_km_per_s": 3.5, "lifetime_ps": 8.7, "percent_of_heat": 1.3}, {"branch": 3, "at": "q = (0, 0, 1/5)", "equivalent_wavevectors": 2, "frequency_cm-1": 38, "speed_km_per_s": 7.0, "lifetime_ps": 6.9, "percent_of_heat": 1.1}], "heat_capacity_weighted_anharmonic_linewidth_percent_of_frequency": 6.7, "cubic_forces_at_classical_thermal_displacements_percent_of_harmonic": 17, "four_phonon_percent_of_heat_carrying_phonons_scattering": 25, "tunnelling_percent_of_conductivity": 23}, "structure": {"cell": {"a": 5.29, "c": 12.74}, "sites": [["Gd", "6a", 0, 0, 0.25], ["Al", "6b", 0, 0, 0], ["O", "18e", 0.4347, 0, 0.25]], "relaxed_in": "r²SCAN", "starting_structure": "a calculated one from the Open Quantum Materials Database"}, "ground_state": {"method": "r²SCAN", "program": "dft", "energy_above_hull_meV_per_atom": 10, "magnetic_order": "antiferromagnetic"}, "notes_on_the_results": {"notes": ["The conductivity would be 39% higher without four-phonon scattering, and 1% lower in the relaxation-time approximation.", "Our own correction for the longest sound waves, which phono3py's mesh samples poorly, gives 7% of the conductivity.", "Tunnelling isn't calculated again for the mean values without four-phonon scattering, with one isotope of each element and in grains, but is held at 0.81 W/(m K).", "By the fitted force constants, the lowest optical mode at Γ is 41 cm⁻¹, with 69% of its kinetic energy on O and 31% on Gd; and the lowest mode of the waves that double the cell, at q = (0, 1/2, 1), is 59 cm⁻¹, with 84% of its kinetic energy on Gd and 16% on O.", "At 600 K its phonons are strongly damped. Heat then also shifts their frequencies, which is left out, and can change the value by a third or more.", "A separate calculation of its harmonic spectrum, by frozen waves, found no imaginary mode at its own wavevectors.", "The remaining notes are on the crystal's structure and ground state.", "The crystal lies 10 meV per atom above another structure of this formula, a measured one (COD 2014561) in space group Pnma."]}, "run_times": {"this_property": ["Drawing of randomly displaced supercells: 1 s on 4 vCPUs (AMD EPYC).", "r²SCAN single point, 82 runs (spin-polarised): from 11 s (40 atoms, 12 k-points) to 33 s (50 atoms, 16 k-points) on 16 vCPUs (AMD EPYC), summing to 23 min.", "r²SCAN single point, 18 runs (spin-polarised): from 21 s (30 atoms, 9 k-points) to 33 s (30 atoms, 12 k-points) on 4 vCPUs (AMD EPYC), summing to 7.7 min.", "PBEsol single point, 2 runs (10 atoms, spin-polarised): 8 s (108 k-points) and 11 s (7×7×7 k-mesh) on 4 vCPUs (AMD EPYC).", "PBEsol relaxation (10 atoms, 108 k-points, spin-polarised, 6 steps): 10 s on 4 vCPUs (AMD EPYC).", "PBEsol single point with band energies, 2 runs (10 atoms, 7×7×7 k-mesh, spin-polarised): 16 s (bands at 19 k-points) and 24 s (bands at 66 k-points) on 4 vCPUs (AMD EPYC).", "PBEsol DFPT permittivity and Born charges with their ground state (10 atoms, 108 k-points, 144-point k-mesh for the field's response in a reduced basis, 480-point k-mesh for the sum of the electric susceptibility, spin-polarised): 73 s on 16 vCPUs (AMD EPYC).", "phono3py and FourPhonon, phonon Boltzmann transport with three-phonon scattering and randomly sampled four-phonon processes, after a fit of force constants to given forces (10 atoms, 1,215 three-phonon q-points): 3.0 min on 16 vCPUs (AMD EPYC).", "Together these used 7.9 vCPU-hours."]}}